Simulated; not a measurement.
{"formula": "LiNiPO4", "space_group": "Pnma", "property": "relaxed structure and ground state", "method": {"name": "r²SCAN0", "program": "dft", "in_general": "The crystal is relaxed with density functional theory in a plane-wave PAW code, using r²SCAN0, a hybrid of r²SCAN with a quarter of exact exchange, with spin. DFT starts from a learned potential's guess (PET-MAD or PET-OMat) where that lies near the starting structure, and from the starting structure too where the guess goes far. A few collinear magnetic orders are tried wherever a moment survives, and the relaxation keeps the starting symmetry unless such an order lowers it. All this is at 0 K, for perfectly ordered crystals, without zero-point energy, spin–orbit coupling, a Hubbard U or long-range dispersion forces. Here r²SCAN relaxes each crystal first and searches its magnetic orders. r²SCAN0 then relaxes it again on a coarser k-mesh, and its energy is corrected to the usual mesh by the change that r²SCAN shows between the two. In HSE06, where we tested it, that leaves an error of about 2 meV per atom in an insulator, and up to 20 in a metal. Where both functionals give a crystal no moments and a gap of over 0.15 eV, and r²SCAN shows that the coarser mesh displaces its structure, that is corrected in the same way.", "caveats": ["Elemental Ni's magnetic order and energy are in doubt, since its d orbitals have several states. In our tests in HSE06, a ferromagnet of lower symmetry lay 0.05 eV per atom below the cubic one that was compared."]}, "notes": ["Elemental Ni's magnetic order and energy are in doubt, since its d orbitals have several states. In our tests in HSE06, a ferromagnet of lower symmetry lay 0.05 eV per atom below the cubic one that was compared."], "values": {"volume_Å3_per_atom": 9.64, "density_g_per_cm3": 3.95, "formation_energy_eV_per_atom": -2.447, "band_gap_eV": 7.5, "least_direct_gap_eV": 7.62, "magnetic_order": "antiferromagnetic", "net_spin_moment_μB_per_formula_unit": 0.0, "largest_atomic_spin_moment_μB": 1.77}, "structure": {"cell": {"a": 9.98, "b": 5.818, "c": 4.647}, "sites": [["Li", "4a", 0, 0, 0], ["Ni", "4c", 0.2252, 0.25, 0.483], ["P", "4c", 0.4064, 0.25, 0.9167], ["O", "4c", 0.0493, 0.25, 0.7024], ["O", "4c", 0.4013, 0.25, 0.2418], ["O", "8d", 0.165, 0.5419, 0.2765]], "relaxed_in": "r²SCAN0", "starting_structure": "a measured one from the Crystallography Open Database", "before_relaxation": {"space_group": "Pnma", "cell": {"a": 10.032, "b": 5.854, "c": 4.677}, "sites": [["Li", "4a", 0, 0, 0], ["Ni", "4c", 0.2244, 0.25, 0.4825], ["P", "4c", 0.4057, 0.25, 0.9167], ["O", "4c", 0.0508, 0.25, 0.6978], ["O", "4c", 0.3992, 0.25, 0.2427], ["O", "8d", 0.1668, 0.5439, 0.2783]]}}, "measured": ["Measured at an unlisted temperature: a = 10.032 Å, b = 5.854 Å and c = 4.677 Å (Abrahams and Easson, Acta Crystallographica C, 1993; COD 2001689). The relaxed volume is 1.8% smaller. In the measured cell, the relaxed fractional coordinates put every atom within 0.03 Å of its measured place."], "notes_on_the_results": {"notes": ["Relaxed LiNiPO₄: space group Pnma, 28 atoms in the primitive cell, 9.64 Å³ per atom, 3.95 g/cm³", "Neighbours: Li has 6 O (2 at 2.07, 2 at 2.10 and 2 at 2.13 Å) [LiO₆ octahedron, angles 72 to 108°]. Ni has 6 O at 2.03 to 2.13 Å [NiO₆ octahedron, angles 69 to 113°]. P has 4 O (1 at 1.51, 1 at 1.53 and 2 at 1.55 Å). O1 has 1 P at 1.53 Å, 1 Ni at 2.03 Å and 2 Li at 2.07 Å. O2 has 1 P at 1.51 Å, 1 Ni at 2.08 Å and 2 Li at 2.13 Å. O3 has 1 P at 1.55 Å, 2 Ni at 2.04 and 2.13 Å and 1 Li at 2.10 Å. The shortest Li–Li distance is 2.91 Å, Li–Ni 3.11 Å and Ni–Ni 3.76 Å.", "Formation energy: −2.447 eV per atom, from bcc Li (space group Im-3m), fcc Ni (space group Fm-3m, antiferromagnetic in the lowest state that our search found in r²SCAN0, unlike the real metal), black P (space group Cmce; measured enthalpies usually start from red P or else from white P, which lies higher) and O₂ molecules.", "Magnetism: antiferromagnetic, with no net moment. Spins are opposed in all of the Ni–Ni pairs at 3.76 Å and in none at 4.65 Å. The spins form alternating (010) layers, 2.9 Å apart. The moments within atomic spheres, whose radii are about 0.4 of each atom's shortest bond and so grow with it, are Ni ±1.77 μB. r²SCAN searched the magnetic orders from 15 collinear starts, and its best with opposed spins was then relaxed in r²SCAN0, as were parallel spins. In r²SCAN0 it lies 3.6 meV per Ni below them. In r²SCAN itself, the best order with opposed spins lies 13.4 meV per Ni below parallel spins.", "r²SCAN had relaxed the crystal to 9.75 Å³ per atom.", "Band gap (r²SCAN0): 7.50 eV, indirect, from the zone-boundary point k = (0, 0, 0.5) to the zone-boundary point k = (0, 0.5, 0.5). The least direct gap is 7.62 eV, at the zone-boundary point k = (0, 0.5, 0.5). On this structure r²SCAN's gap is 2.96 eV, from Γ to the zone-boundary point k = (0, 0.5, 0.5), and its least direct gap is 3.03 eV. Here k is in the reciprocal axes of the conventional cell."]}, "run_times": {"this_calculation": ["The learned potential PET-OMat, first guess at the structure, which DFT may not use (28 atoms): 10 s on 4 vCPUs (AMD EPYC).", "r²SCAN single point, 13 runs (28 atoms): from 7 s (24 k-points, light settings) to 22 s (36 k-points, spin-polarised) on 4 vCPUs, summing to 3.1 min.", "r²SCAN single point, 13 runs (spin-polarised): from 7 s (56 atoms, 15 k-points, light settings) to 19 s (56 atoms, 12 k-points, light settings) on 16 vCPUs, summing to 2.5 min.", "r²SCAN relaxation (28 atoms, 36 k-points, spin-polarised, 6 steps): 12 s on 16 vCPUs (Intel Xeon).", "r²SCAN0 single point, 2 runs (28 atoms, 24 k-points, spin-polarised): 56 to 74 s each on 16 vCPUs.", "PBEsol+U single point, 2 runs (28 atoms, 12 k-points, spin-polarised): 10 to 13 s each on 4 vCPUs (AMD EPYC).", "r²SCAN0 single point, 2 runs (28 atoms, 24 k-points, spin-polarised): 2.1 min each on 16 vCPUs (AMD EPYC).", "r²SCAN0 relaxation, 2 runs (28 atoms, 24 k-points, spin-polarised, 6 steps): 2.3 to 3.2 min each on 16 vCPUs (Intel Xeon).", "r²SCAN single point with band energies, 3 runs (28 atoms, 144 k-points, spin-polarised): from 24 s (bands at 72 k-points) to 33 s (bands at 10 k-points) on 16 vCPUs, summing to 89 s.", "r²SCAN0 single point with band energies (28 atoms, 32 k-points, bands at 1 k-point, spin-polarised): 86 s on 16 vCPUs (AMD EPYC).", "Together these used 4.9 vCPU-hours."]}}